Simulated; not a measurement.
{"fragment": "SiH", "formula": "SiH", "face": "IrSi(011)", "about": "Part of a network of reactions for the thermal atomic layer deposition of IrSi on itself. The slab was cut from the crystal at rev-vdW-DF2's lattice (a = 5.556, b = 3.295, c = 6.265 Å), and is 7.4 Å thick, with its lowest 50% of atoms held and Si outermost. In rev-vdW-DF2 it had the lowest surface energy, by only 1 to 3%, of 38 endings of 9 low-index faces that aren't polar, each in its smallest cell, at chemical potentials midway between those of the film's equilibria with its two neighbouring solids. In rev-vdW-DF2's tests of this slab with Cl, CO and an adatom, a finer k-mesh than the energies' moved an energy of adsorption by up to 0.03 eV (1.6%), and more held layers by 0.07 eV (4.1%), where the percentages are of those energies' mean size.", "method": "Plane-wave PAW DFT. rev-vdW-DF2 made the structures and vibrations, from starts that learned potentials proposed, and r²SCAN+rVV10, optB88-vdW and RPBE are single points on those structures. optB88-vdW is close kin to rev-vdW-DF2, so their agreement shows little, and RPBE has no dispersion, so it binds large fragments too weakly. A star marks what is adsorbed. Each fragment is alone in its cell on a clean face, where a film that grows is crowded and rough. Energies are electronic, with no zero-point energy unless they say so. The slab is Ir48Si48, with its lowest 48 atoms held, in a cell of 1.57 nm² by 22.5 Å, with a dipole correction. Its k-mesh is 2×2 shifted for structures and 2×2 shifted for energies, which are extrapolated from a Gaussian smearing of 0.2 eV. Each energy had a search for lower electronic states. rev-vdW-DF2's also tested for a magnet, and the other methods have spin only where it found one. Free molecules and solids were relaxed in rev-vdW-DF2 too, in cells and meshes of their own, and each method has one cutoff for them and the slab. Atoms count as bonded within 1.22 times the sum of their covalent radii plus 0.1 Å, and hollows of different stacking aren't told apart. Wavenumbers are with the slab held still, so by the reduced mass the stretch of a bond to one of its atoms is too low, by up to about half where that atom is much the lighter.", "search": "The learned potential PET-MAD relaxed 32 starts, which were made by docking it at random sites. It then tried 16 changes to the lowest. Another learned potential relaxed 48 more starts. DFT relaxed 4 of the proposed structures.", "known_errors": ["Against 9 binding energies of H, O and small molecules on Ru, Rh and Ir, derived from measurements, the mean absolute error was 0.33 eV (29% of the mean size) in rev-vdW-DF2, 0.49 (43%) in r²SCAN+rVV10, 0.33 (29%) in optB88-vdW and 0.29 (25%) in RPBE. In rev-vdW-DF2, all of them were too strong. RPBE's error is mostly that of NH₃ and two alkanes, which it binds too weakly or not at all. In rev-vdW-DF2, 7 differences between them of over 0.2 eV (0.61 on average) were 25% off, and 100% had the right sign. So rev-vdW-DF2 missed our pass mark (0.2 eV and 25%, with differences under 50% off and 85% right in sign). Trends between faces are barely tested. No measured case had a halogen, a precursor or a large ligand, or was on Mo or a compound.", "A random 75 early fragments were searched again, about three times as hard and from another seed. In rev-vdW-DF2 that found a state over 0.1 eV lower (3% of a mean formation energy) in 6 of them, by at most 0.8 eV. The larger ones among them had had about 50 to 65 starts on PET-MAD, where later ones have 112."], "first_starts_that_became_something_else_on_PET-MAD": {"H* + Si*": 11}, "formation_energy_eV": {"reaction": "SiH4(g) → SiH* + 1.5 H2(g)", "rev-vdW-DF2": -0.96, "r²SCAN+rVV10": -1.04, "optB88-vdW": -0.81, "RPBE": -0.72, "range": "0.32 eV, 36% of their mean size (0.23 eV without RPBE)", "signs": "agree"}, "in_rev-vdW-DF2": {"bonded": "Si to 4 Ir and 2 Si", "bonds_to_the_slab_Å": {"Si1–Ir(s)": [2.45, 2.46, 2.57, 2.92], "Si1–Si(s)": [2.54, 2.56]}, "own_bonds_Å": {"Si1–H2": 1.5}, "bader_charge_e": 0.69, "bader_charges_e": {"Si1": 1.29, "H2": -0.6}, "work_function_eV": {"clean": 4.95, "with_it": 4.84}, "d_band_centre_of_the_bonded_atoms_when_clean_eV": -2.11, "largest_move_of_a_slab_atom_Å": 0.24, "wavenumbers_cm-1": "173 245 321 511 542 2098", "poses_and_their_eV_above_it_on_the_structures_mesh": [["Si to 4 Ir and 2 Si", 0.0], ["Si to 2 Ir and 1 Si", 0.24], ["Si to 2 Ir and 1 Si", 0.57], ["Si to 2 Ir and 2 Si", 0.72]], "structure_Å": "Si1 0.00 0.00 0.83; H2 -0.09 0.05 2.32; Si(s) -0.13 0.25 -1.69; Ir(s) 0.51 -1.93 -0.58; Ir(s) -0.01 2.50 -0.67; Ir(s) 2.05 0.59 -0.40; Ir(s) -2.04 -0.88 -0.47; Si(s) -1.98 1.44 0.07"}, "run_times": ["a search for a fragment's poses with the learned potential PET-MAD (98 atoms): 207 s on 16 vCPUs (Intel Xeon).", "relaxations with a learned potential, and not DFT (98 atoms): 6 s on one shared H100.", "rev-vdW-DF2 relaxation of a slab, 5 runs (96 to 98 atoms): 55 to 147 s each on 16 vCPUs (AMD EPYC, Intel Xeon).", "rev-vdW-DF2 single point on a slab, with a search for lower electronic states, 3 runs (96 to 98 atoms): 24 to 680 s each on 16 vCPUs (AMD EPYC, Intel Xeon).", "r²SCAN+rVV10 single point on a slab, with a search for lower electronic states, 2 runs (96 to 98 atoms): 126 to 192 s each on 16 vCPUs (AMD EPYC).", "optB88-vdW single point on a slab, with a search for lower electronic states, 2 runs (96 to 98 atoms): 24 to 46 s each on 16 vCPUs (AMD EPYC).", "RPBE single point on a slab, with a search for lower electronic states, 2 runs (96 to 98 atoms): 22 to 38 s each on 16 vCPUs (AMD EPYC, Intel Xeon).", "rev-vdW-DF2 force constants of an adsorbate by finite differences in the DFT code (98 atoms): 157 s on 16 vCPUs (AMD EPYC)."]}